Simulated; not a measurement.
{"formula": "BaSnO3", "space_group": "Pm-3m", "property": "point defect", "of": {"defect": "K on Ba's site"}, "method": {"name": "r²SCAN supercell at one k-point, searched from several starting structures in PBEsol, relaxed in VASP, given its energies by single points in our DFT code, corrected for its size, and set against HSE06's band edges, with VASP's changes of energy in a larger supercell of 130 atoms", "program": "VASP 6.6.1 for the supercells' structures, with our DFT code for their energies, our DFT code for the band edges and the permittivity, and pydefect 0.10.1 for the correction", "known_error": "Twenty-four acceptors' levels were 0.26 eV from measured ones on average, and mostly too deep, and localised holes were up to 0.8 eV too deep; formation energies were 0.5 eV off for Schottky and Frenkel pairs, nearly all in halides, and a like calculation of neutral oxygen vacancies was 0.8 eV off; those tests had no larger supercell, with which 21 acceptors' error fell from 0.22 to 0.16 eV. All those tests but the oxygen vacancies' had VASP's energies for the supercells, and not our DFT code's. The cells weren't relaxed again in our DFT code, which would usually change the energies only slightly."}, "notes": ["Charges from +1 to −1 were calculated, in a supercell of 60 atoms whose images lie 10.1 Å apart. There, at one mean-value k-point, away from Γ, VASP relaxed eight defect structures with PBEsol, and then, with r²SCAN, the best at each charge that the defect held. A relaxation stops, often at its first step in the second functional, once it is predicted to gain under 4 meV more in the first or 8 meV in the second, and that gain is counted. One that runs out of steps may have up to 50 meV left. The size correction (after Kumagai and Oba) uses a static permittivity of 18.3.", "The remaining notes are on the crystal's structure and ground state.", "The gap of an oxide of Zn, Cd, In or tetravalent Sn in r²SCAN is often half the real one."], "caution": "Some of these results are doubtful; see the notes after them.", "structure": {"cell": {"a": 4.131}, "sites": [["Ba", "1a", 0, 0, 0], ["Sn", "1b", 0.5, 0.5, 0.5], ["O", "3c", 0, 0.5, 0.5]], "relaxed_in": "r²SCAN", "starting_structure": "a measured one from the Crystallography Open Database"}, "values": {"host_band_gap_eV": 2.51, "stable_charges": [0, -1], "further_charges_may_be_stable": true, "transition_levels": [{"charges": "0/-1", "above_valence_band_eV": 0.53, "below_conduction_band_eV": 1.98, "kind": "hole localised at the defect"}], "formation_energy_with_fermi_level_at_valence_band_top_eV": {"+1": 2.18, "0": 1.76, "-1": 2.29}, "formation_energy_with_fermi_level_in_mid_gap_eV": 1.03, "growth_for_these_energies": {"favours_the_defect": "most", "chemical_potentials_from_elements_at_0_K_eV": {"K": -1.81, "Ba": -5.24}, "in_equilibrium_with": ["O₂ gas at 1000 K and 1 bar", "solid K₂Sn₃O₇ from the Materials Project", "solid K₂SnO₃ from the Materials Project"]}, "unpaired_electrons": {"0": 1, "-1": 0}}, "ground_state": {"method": "r²SCAN", "program": "our DFT code", "energy_above_hull_meV_per_atom": 0, "magnetic_order": "none"}, "notes_on_the_results": {"notes": ["Aligned by the mean electrostatic potential, HSE06's valence-band top lies 0.83 eV below r²SCAN's, and its conduction-band bottom 0.12 eV above r²SCAN's, whose gap is 1.56 eV with the supercell's settings. These values leave out spin–orbit coupling, which hardly changes the ground state's gap. Unless it is said below, a deep level stays put while those edges move, so its depth changes by that edge's shift.", "The formation energies and levels are from single points in our DFT code with r²SCAN, at the same k-point, on the structures that VASP relaxed: the perfect cell's and the defect's at charges of +1 and −1, and also as the trapped hole distorts it. The elements' energies are our DFT code's too, as the chemical potentials are. The structures, the spins, the orbitals that decide which states count, the changes in the larger supercell and the relaxation that follows a capture are VASP's. So are r²SCAN's own gap and band edges above, and the energy by which the perfect crystal traps a carrier, which therefore compares only roughly with the energies here.", "With r²SCAN, VASP also relaxed the states that are stable or nearly so in a larger supercell, of 130 atoms whose images lie 13.1 Å apart, and corrected them likewise. That changed their energies by −0.01 eV at 0 with the hole trapped and −0.01 eV at −1. The results include those changes, while the structures, the relaxation that follows a capture and any other state's energy are the first cell's. Counting from the valence-band top, the first cell alone gave (0/−1) at 0.53 eV.", "At the level (0/−1) the hole is localised on a single O (one with 3 Ba, 1 K and 2 Sn neighbours). Its energy is taken from the orbital that it empties, in the distorted cell with that orbital filled, since r²SCAN would spread it out, and moves with the valence-band top from r²SCAN to HSE06. It isn't known whether the defect can turn positive, since no starting structure put a second hole into the first one's distortion.", "At a charge of −1, it has 12 O at 2.97 Å and 8 Sn at 3.56 Å, where Ba had 12 O at 2.92 Å and 8 Sn at 3.58 Å. At a charge of 0 the defect has the localised hole. 59% of its orbital is on one O. The O's 2 bonds to Sn, of 2.05 Å, lengthen by 0.07 Å, its 3 bonds to Ba, of 2.88 to 2.91 Å, lengthen by between 0.03 and 0.12 Å, and its bond to K, of 2.97 Å, hardly changes.", "At a charge of +1 it or the atoms near it can rearrange, but the best such structure that was found misses being stable by 0.42 eV where it comes nearest: it has 11 O at 2.62 to 3.10 Å, where Ba had 12 O at 2.92 Å (of which 1 O is now 3.21 Å away), and 2 O atoms have moved 0.6 to 0.8 Å towards the defect's site.", "The following capture's numbers are only for information, and aren't settled, since the carrier is loosely trapped, and in GaN such a one's emission came out 0.8 eV too low. At a charge of 0 the defect can capture an electron from the conduction-band bottom, which frees 1.98 eV. The atoms then move, by 1.8 amu^½ Å in mass-weighted distance, and give 0.72 eV to phonons, so the emission peaks at 1.26 eV. Of that relaxation, 0.35 eV is the correction for the cell's size, mostly for the ions' polarisation beyond it. The motion and its forces are only those within the cell. By the forces that set off that motion, the phonons' mean energy is 49 meV, and so the Huang–Rhys factor is 15. That makes the band 0.44 eV wide at half its height in the cold, and 0.51 eV at 300 K. The two states' parabolas cross 0.55 eV up, which is the classical barrier to capture without light. Any error in HSE06's gap passes into these energies.", "By this method a hole also traps itself in the perfect crystal, by 0.23 eV, so no more than the rest of its depth binds it to the defect.", "O₂ is taken as no richer than at 1000 K and 1 bar, and all else is at 0 K. With the Fermi level less than 0.22 eV below the conduction-band bottom its energy is below zero, so it would form until it had pushed the Fermi level back.", "In GaN, two holes that spread as far over their neighbours as this one still came out about 0.2 eV too deep in the larger supercell. Only the nearest neighbours are listed, so longer bonds may be left out. HSE06 often makes so wide a gap too narrow, by a few tenths of an eV or, in the widest, by over 2 eV, so levels may lie further from one edge or both than is given, and one just inside the true gap may be missed. The edges' error also passes into the formation energies of charged states, and of those with a shallow or localised carrier."]}, "run_times": {"this_property": ["Our DFT code, r²SCAN single point, 5 runs: from 4 s (5 atoms, 128 k-points) to 24 s (60 atoms, 1 k-point, charged cell) on 4 vCPUs, summing to 77 s.", "Our DFT code, HSE06 single point (5 atoms, 128 k-points): 8 s on 16 vCPUs (AMD EPYC).", "Our DFT code, r²SCAN single point with band energies, 2 runs (5 atoms, 256 k-points): 4 s (bands at 4 k-points) and 6 s (bands at 22 k-points) on 4 vCPUs.", "Our DFT code, r²SCAN DFPT Γ-point phonons, permittivity and Born charges with their ground state (5 atoms, 256 k-points, further k-points of its own for the field's response): 19 s on 4 vCPUs (AMD EPYC).", "pydefect, finite-size charge corrections, 14 runs: 2 to 4 s each on 4 vCPUs (AMD EPYC), summing to 39 s.", "Its runs, timed or not, include those on the perfect crystal, and any on an element, but not those behind its hull of competing phases."]}}